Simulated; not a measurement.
{"formula": "Ba6AgN", "space_group": "R-3", "property": "magnetic moments under pressure", "method": {"name": "r²SCAN, from cells of slightly less and more volume with the shape and atoms relaxed, at 0 K", "program": "dft", "known_error": "In our tests of r²SCAN on three strongly magnetic metals, the net moment's fall with pressure was within 12% of the measured one in two of them, but three times too small in YFe₂, and in 29 crystals whose d ln m/d ln V was 1 or more, another meta-GGA found no magnetic order in half, and typically differed by a factor of two in the rest."}, "notes": ["The remaining notes are on the crystal's structure and ground state.", "r²SCAN can give a metal moments that are too large, or that the real one lacks, and can choose the wrong order."], "caution": "Some of these results are doubtful; see the notes after them.", "structure": {"cell": {"a": 7.73, "c": 21.869}, "sites": [["Ba", "18f", 0.004, 0.2952, 0.4248], ["Ag", "3a", 0, 0, 0], ["N", "3b", 0, 0, 0.5]], "relaxed_in": "r²SCAN", "starting_structure": "a calculated one from the Alexandria database"}, "values": {"log_moment_slope_with_log_volume": -0.29, "hydrostatic_bulk_modulus_GPa": 14.1}, "ground_state": {"method": "r²SCAN", "program": "dft", "energy_above_hull_meV_per_atom": 61, "magnetic_order": "ferromagnetic", "kind_of_order_is_decided_in_this_method": false}, "notes_on_the_results": {"notes": ["With 2% less and more volume (steps of 0.02 in ln V), and the shape and atoms relaxed, in the same magnetic order, the pressure changes by +0.29 and −0.27 GPa, which is a bulk modulus of 14.1 GPa. Each 1% of volume changes a by 0.34% and c by 0.33%.", "The integral of the spin density's size, which is 0.36 μB per atom, changes by +0.56% when squeezed and by −0.61% when stretched, so d ln m/d ln V is −0.29. The net moment changes by −0.006 and +0.007 μB per formula unit.", "Its elastic constants didn't settle whether the structure is mechanically stable, and these results are for it with its symmetry kept.", "The remaining notes are on the crystal's structure and ground state.", "The magnetic order is undecided, since no order with opposed spins was tried."]}, "run_times": {"this_property": ["r²SCAN relaxation in a fixed cell, 5 runs (8 atoms, 245 k-points, spin-polarised): from 30 s (1 step) to 56 s (2 steps) on 16 vCPUs, summing to 3.1 min."]}}